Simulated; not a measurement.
{"formula": "HgVSbI6", "space_group": "P312", "property": "relaxed structure and formation energy", "method": {"name": "r²SCAN+U+rVV10 (U = 1 eV on V)", "program": "our DFT code", "known_error": "On oxides and halides with a U in our tests, it missed measured formation enthalpies by 0.03 eV per atom and volumes by 2% on average. Its competing phases and elements may have used any of our builds. Put on one zero, their energies agreed within 0.13 meV per atom in nine of ten, but about one magnetic run in fifty ended in another state."}, "notes": ["A learned potential took the relaxation's first steps, and DFT finished it. No distortion of lower symmetry was looked for, except any that an order of spins or orbitals brings, so the crystal may be unstable against one.", "The values with spin–orbit coupling rest on a further run, with no atom moved and the spins started along c. All the others leave it out. In our tests on six compounds, our DFT code and VASP differed by 0.01 eV per atom on average in the coupling's effect on the formation energy.", "The hull is built from a list of measured and predicted phases of these elements, in the same method. Most of those were relaxed by a learned potential and then loosely by DFT, which in a few left the potential's cell as it was.", "The energies of the metals with a U, and of O₂, F₂ and Cl₂, each have a shift that is fitted to measured formation enthalpies.", "The states at the Fermi level are averaged over about 0.1 eV.", "Our list of phases has no other structure of this formula, so none was compared.", "r²SCAN+U+rVV10 can choose the wrong magnetic order, or give one to a crystal that really has none."], "caution": "Some of these results are doubtful; see the notes after them.", "structure": {"cell": {"a": 7.429, "c": 7.101}, "sites": [["Hg", "1a", 0, 0, 0], ["V", "1d", "1/3", "2/3", 0.5], ["Sb", "1f", "2/3", "1/3", 0.5], ["I", "6l", 0.0145, 0.3623, 0.7391]], "relaxed_in": "r²SCAN+U+rVV10 (U = 1 eV on V)", "before_relaxation": {"source": "a calculated one from the Alexandria database", "space_group": "P312", "cell": {"a": 7.446, "c": 9.35}, "sites": [["Hg", "1a", 0, 0, 0], ["V", "1d", "1/3", "2/3", 0.5], ["Sb", "1f", "2/3", "1/3", 0.5], ["I", "6l", 0.0256, 0.3712, 0.6755]]}}, "values": {"formation_energy_eV_per_atom": -0.375, "energy_above_hull_meV_per_atom": 112, "band_gap_eV": 0.0, "states_at_fermi_level_per_eV_per_atom": 0.41, "unenhanced_sommerfeld_coefficient_mJ_per_K2_per_mol_of_atoms": 0.98, "density_g_per_cm3": 5.55, "volume_Å3_per_atom": 37.71, "magnetic_order": "ferromagnetic", "kind_of_order_is_decided_in_this_method": false, "net_moment_μB_per_formula_unit": 2.58, "formation_energy_with_spin_orbit_eV_per_atom": -0.356, "band_gap_with_spin_orbit_eV": 0.0, "states_at_fermi_level_with_spin_orbit_per_eV_per_atom": 0.42, "dimensions_of_bonding": 3, "is_polar": false, "nearest_neighbours_Å": {"V–I": 2.87, "Sb–I": 3.01, "Hg–I": 3.22}, "neighbours": {"Hg": "6 I at 3.22 Å [HgI₆ octahedron]", "V": "6 I at 2.87 Å [VI₆ octahedron]", "Sb": "6 I at 3.01 Å [SbI₆ octahedron, angles 84 to 94°]", "I": "1 V at 2.87 Å, 1 Sb at 3.01 Å and 1 Hg at 3.22 Å"}, "lowest_mixture_of_other_formulas": [{"formula": "SbI3", "space_group": "R-3", "share_of_atoms": 0.444, "formation_energy_eV_per_atom": -0.367, "structure_is_from": "the Materials Project"}, {"formula": "VI2", "space_group": "P-3m1", "share_of_atoms": 0.333, "formation_energy_eV_per_atom": -0.774, "structure_is_from": "the Materials Project"}, {"formula": "HgI", "space_group": "I4/mmm", "share_of_atoms": 0.222, "formation_energy_eV_per_atom": -0.295, "structure_is_from": "the Materials Project"}], "energy_above_that_mixture_meV_per_atom": 112}, "notes_on_the_results": {"notes": ["The crystal's relaxation moved far from the starting structure.", "Through its 6 I, Hg shares corners with 6 V and 6 Sb. Through its 6 I, V shares edges with 3 Sb, and corners with 6 Hg. Through its 6 I, Sb shares edges with 3 V, and corners with 6 Hg.", "The crystal's strongest bonds, judged by their lengths, formed layers before its relaxation, and now form a three-dimensional network. A bond that joins them, Hg–I, has shortened from 4.04 to 3.22 Å.", "The formation energy is relative to solid Hg, V's fitted energy, rhombohedral Sb and solid I₂.", "The magnetic order is undecided, since the lowest states are too close to rank with confidence.", "Occupations of the d shells' natural orbitals, out of 1 for each spin, with U = 1 eV on V: V, majority 0.98, 0.97 × 2, 0.20 × 2 and minority 0.14 × 2, 0.03 × 3.", "The electrons with a U may settle in several states, and this is the lowest that a search found in this cell.", "The crystal comes out as a metal with its U, which suits insulators: a U favours moments, and an order of charges or orbitals that would open a gap can be missed."]}, "run_times": {"relaxation_and_ground_state": ["The learned potential PET-OMat, first guess at the structure, which DFT may not use (9 atoms): 8 s on 4 vCPUs (Intel Xeon).", "Our DFT code, r²SCAN+U+rVV10 single point, 9 runs (9 atoms): from 19 s (16 k-points, spin-polarised, light settings) to 2.1 min (3×3×3 k-mesh, spin-polarised) on 4 vCPUs (Intel Xeon), summing to 10 min.", "Our DFT code, r²SCAN+U+rVV10 single point, 10 runs (spin-polarised, light settings): from 9 s (9 atoms, 96 k-points) to 44 s (18 atoms, 48 k-points) on 16 vCPUs, summing to 4.3 min.", "Our DFT code, r²SCAN+U+rVV10 search for the lowest filling of the orbitals, 2 runs (9 atoms, spin-polarised, light settings): 39 s (8 k-points) and 6.8 min (2×2×2 k-mesh) on 4 vCPUs (Intel Xeon).", "Our DFT code, r²SCAN+U+rVV10 relaxation, 4 runs (spin-polarised): from 79 s (9 atoms, 256 k-points, 2 steps) to 2.3 min (18 atoms, 128 k-points, 2 steps) on 16 vCPUs (Intel Xeon), summing to 7.0 min.", "Our DFT code, r²SCAN+U+rVV10 single point with band energies, 3 runs (9 atoms, 256 k-points, spin-polarised): from 33 s (bands at 86 k-points) to 93 s (bands at 90 k-points) on 16 vCPUs, summing to 2.9 min.", "Our DFT code, r²SCAN+U+rVV10 single point with density of states (9 atoms, 4×4×4 k-mesh, 8×8×8 k-mesh for the density of states, spin-polarised): 18 s on 16 vCPUs (AMD EPYC).", "Our DFT code, r²SCAN+U+rVV10+SOC single point with density of states (9 atoms, 4×4×4 k-mesh, 8×8×8 k-mesh for the density of states): 71 s on 16 vCPUs (AMD EPYC).", "Together these used 5.4 vCPU-hours."]}}